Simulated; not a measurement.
{"formula": "Rb2KUF6", "space_group": "P2_1/c", "property": "effective masses", "method": {"name": "r²SCAN+U without spin–orbit coupling or phonons, as the bare bands' conductivity masses, averaged over each edge's carriers at 300 K", "program": "The DFT code and BoltzTraP2 26.3.1"}, "notes": ["A carrier's mass is the harmonic mean over directions.", "The distance to the next band is the least at one k-point, among the states within 0.1 eV of the edge.", "A density-of-states mass is that of one band with both spins which would hold as many carriers.", "The moments are held in their order, which a real crystal may have lost at 300 K. Another order, even of nearly the same energy, can halve or double a heavy mass.", "Values are capped at 50 mₑ. A heavier mass is only rough, and the interpolation's noise can make it far too light.", "These masses can depend strongly on the U, and with the same U two codes differed by a quarter in one of our tests. Real carriers in such a crystal may hop as small polarons, which are left out.", "In reality an actinide's 5f bands are much changed by spin–orbit coupling and by correlation, which are left out, so the figures for any edge that is made of them are only a rough guide.", "The remaining notes are on the crystal's structure and ground state.", "The ground state's moments on uranium are the spins alone, without the orbital moments that spin–orbit coupling brings. The real moments on uranium, and their order, may be quite different, or they may vanish.", "In our tests on UO₂, CeO₂ and CeF₃, the gap in r²SCAN+U was about 1 to 3 eV too narrow (against the measured gaps in Chen and Kaltsoyannis, J. Phys. Chem. C 126, 11426, 2022; Lukens et al., Chemical Science, 2023; and Itoh et al., Journal of Luminescence, 2009).", "With spin–orbit coupling a gap in r²SCAN+U is usually too narrow, so it needn't be nearer the real one than the gap without.", "r²SCAN+U can choose the wrong magnetic order, or give one to a crystal that really has none."], "caution": "Some of these results are doubtful; see the notes after them.", "structure": {"cell": {"a": 6.609, "b": 6.832, "c": 11.34, "beta": 124.38}, "sites": [["Rb", "4e", 0.2263, 0.0528, 0.7454], ["K", "2a", 0, 0, 0], ["U", "2d", 0.5, 0, 0.5], ["F", "4e", 0.1681, 0.1896, 0.4499], ["F", "4e", 0.2463, 0.7264, 0.4328], ["F", "4e", 0.3769, 0.0513, 0.2656]], "relaxed_in": "r²SCAN+U (U = 1 eV on uranium)", "starting_structure": "a calculated one from the Alexandria database"}, "values": {"electron_mass_mₑ": 0.54, "electron_masses_by_direction_mₑ": {"at 3° from the normal to the ab plane": 0.53, "across that direction": 0.54}, "electron_density_of_states_mass_mₑ": 0.34, "effective_density_of_conduction_states_at_300_K_per_cm3": 4.9e+18, "conduction_bottom_at": "Γ", "distance_to_the_next_conduction_band_of_its_spin_eV": 1.64, "distance_to_the_conduction_bottom_of_the_other_spin_eV": 0.11, "hole_mass_mₑ": "over 50", "hole_masses_by_direction_mₑ": {"along b": "over 50", "at 11° from the normal to the ab plane": "over 50", "at 11° from a": "over 50"}, "hole_density_of_states_mass_mₑ": 45, "effective_density_of_valence_states_at_300_K_per_cm3": 7.5e+21, "valence_top_at": "Γ", "distance_to_the_next_valence_band_of_its_spin_eV": 0.0, "distance_to_the_valence_top_of_the_other_spin_eV": "over 3"}, "ground_state": {"method": "r²SCAN+U", "program": "dft", "energy_above_hull_meV_per_atom": 37, "magnetic_order": "ferromagnetic", "kind_of_order_is_decided_in_this_method": false}, "notes_on_the_results": {"notes": ["Holes, whose edge lies at Γ: 3300 mₑ along b, 3800 at 11° from the normal to the ab plane and 5300 at 11° from a, with a harmonic mean of 4000. Their density-of-states mass, that of one band with both spins which would hold as many carriers as all their valleys do, is 44.7 mₑ. At the edge's own wavevector, the next band of its spin lies 0.01 eV lower. Among the states within 0.1 eV of the edge, that vertical distance falls to zero. The other spin's edge lies about 5.93 eV lower.", "The gap of these bands, 0.88 eV, is well under HSE06's, 1.59, so their edges may be other states than the real ones, or have other shapes.", "The remaining notes are on the crystal's structure and ground state.", "The magnetic order is undecided, since the lowest states are too close to rank with confidence.", "The gap depends on the order: in r²SCAN+U and on the same k-points, another state, with opposed spins and no net moment, has a gap that is 0.06 eV wider."], "on_the_method": {"known_error": "We have no test on magnets or on bands as narrow as its holes', whose masses depend strongly on the functional and the U, and whose real carriers often hop as small polarons."}}, "run_times": {"this_property": ["r²SCAN+U single point with band energies, 5 runs (20 atoms, 96 k-points, spin-polarised): from 88 s (bands at 79 k-points) to 3.5 min (bands at 320 k-points) on 16 vCPUs (Intel Xeon), summing to 14 min.", "BoltzTraP2, band interpolation and Boltzmann transport (20 atoms, 8 bands, 252 irreducible k-points): 5 s on 4 vCPUs (Intel Xeon).", "Together these used 3.7 vCPU-hours."]}}